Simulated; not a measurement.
{"formula": "TlS", "space_group": "I4/mcm", "property": "large polarons", "method": {"name": "r²SCAN+rVV10, by Fröhlich's model and Feynman's solution of it, from the band masses, the Born charges and the vibrations at Γ, with the response to a field in r²SCAN", "program": "dft", "known_error": "In our tests on six simple semiconductors and halides, the electrons' coupling lay within 20% of the value that follows from measurements in five (listed by Devreese, arXiv:cond-mat/0004497) and was half of it in CuCl (whose measured phonon we took from memory), and holes, edges of d or f bands and compounds of Pb, Bi or Po weren't tested."}, "notes": ["Spin–orbit coupling is left out. Where an edge is made of the levels of Tl, other than s levels, it can change that carrier's mass severalfold, and the other values change with the mass.", "Masses are in electron masses, at the polar phonons' energy from each band edge, and α is the Fröhlich coupling. The model leaves out short-range forces, which can trap a carrier whatever its α.", "Here k is in the reciprocal vectors of the cell that is given.", "The remaining notes are on the crystal's structure and ground state.", "Without spin–orbit coupling, a narrow gap in r²SCAN+rVV10 of a compound of Sb, Te, Hg or Tl can be too wide as well as too narrow."], "caution": "Some of these results are doubtful; see the notes after them.", "structure": {"cell": {"a": 7.761, "c": 6.855}, "sites": [["Tl", "4a", 0, 0, 0.25], ["Tl", "4b", 0, 0.5, 0.25], ["S", "8h", 0.1745, 0.6745, 0]], "relaxed_in": "r²SCAN+rVV10", "starting_structure": "a measured one from the Crystallography Open Database"}, "values": {"electron_frohlich_coupling": null, "electron_polaron_binding_meV": null, "electron_polaron_mass_m_e": null, "hole_frohlich_coupling": null, "hole_polaron_binding_meV": null, "hole_polaron_mass_m_e": null, "mean_longitudinal_polar_phonon_meV": null}, "ground_state": {"method": "r²SCAN+rVV10", "program": "dft", "energy_above_hull_meV_per_atom": 0, "magnetic_order": "none"}, "notes_on_the_results": {"notes": ["A polar vibration is so soft that the coupling depends on small errors in the forces. The lowest polar one lies at 12 cm⁻¹, and its kinetic energy is 90% Tl. Adding (2.5 meV)² to the square of each vibration's energy changes the coupling by more than our limit of 8%.", "ε∞ is 8.52 and ε₀ is too large to be sure of, and 1/ε∞ − 1/ε₀, as a mean over directions, is 0.0937. The longitudinal polar modes that screen most lie between 3 and 34 meV. One mean stands for them only roughly. Of all this, only ε∞ counts as a value.", "Electrons, at a point near k = (0.5, 0.5, 0.26): the conductivity mass is 0.30, and α uses ⟨√m⟩² = 0.31. Summed over the polar modes, α is 1.88, and with a mean phonon of 14 meV the length √(ħ/2mω) is 30.1 Å. The polaron is bound by 26.1 meV, and its mass is 0.44. None of these numbers for the electrons counts as a value, since they rest on that soft vibration.", "Holes, at the zone-boundary point k = (1, 0, 0): the conductivity mass is 0.51, and α uses ⟨√m⟩² = 0.54. Summed over the polar modes, α is 2.54, and with a mean phonon of 13 meV the length √(ħ/2mω) is 23.1 Å. The polaron is bound by 34.7 meV, and its mass is 0.88. None of these numbers for the holes counts as a value, since they rest on that soft vibration.", "The lowest vibration at Γ, at 12 cm⁻¹, is too near zero to tell whether the crystal would distort.", "With so narrow a calculated gap, ε∞ and a light band's mass can be far off, and the polarons' values with them."]}, "run_times": {"this_property": ["r²SCAN+rVV10 finite-difference Γ-point phonons with their ground state, 2 runs (8 atoms): 71 s (5×5×5 k-mesh) and 1.7 min (8×8×8 k-mesh) on 16 vCPUs (Intel Xeon).", "r²SCAN DFPT permittivity and Born charges with their ground state (8 atoms, 5×5×5 k-mesh, further k-points of its own for the field's response): 29 s on 16 vCPUs (AMD EPYC).", "r²SCAN+rVV10 single point with band energies (8 atoms, 5×5×5 k-mesh, bands at 99 k-points): 8 s on 16 vCPUs (Intel Xeon).", "r²SCAN+rVV10 single point with band energies (8 atoms, 5×5×5 k-mesh, bands at 49 k-points): 13 s on 4 vCPUs (Intel Xeon).", "Together these used 57 vCPU-minutes."]}}